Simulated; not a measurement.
{"formula": "Na2LiPuCl6", "space_group": "R3", "property": "magnetic ordering temperature, exchange couplings and magnons", "method": {"name": "r²SCAN+U (U = 1 eV on Pu) fit to collinear orders' energies, with a classical Monte Carlo", "program": "The DFT code and UppASD 6.0.2", "known_error": "Our tests had too few crystals with such spins to give its error."}, "notes": ["These values belong to the calculated collinear order, which may well not be the real one, and another order would have others.", "The couplings are from the energies of collinear orders, with the relaxed crystal held. 10 runs were made, in cells of up to 40 atoms. The k-meshes have 12 to 25 points. The order's distortion, which is averaged out of the structure, is left out of these runs too. It lowers the calculated order, so the model can understate that order's stability and its ordering temperature.", "The remaining notes are on the crystal's structure and ground state.", "With spin–orbit coupling a gap in r²SCAN+U is usually too narrow, so it needn't be nearer the real one than the gap without.", "r²SCAN+U can choose the wrong magnetic order, or give one to a crystal that really has none."], "caution": "Some of these results are doubtful; see the notes after them.", "structure": {"cell": {"a": 6.89, "c": 18.507}, "sites": [["Na", "3a", 0, 0, 0], ["Na", "3a", 0, 0, 0.4974], ["Li", "3a", 0, 0, 0.2035], ["Pu", "3a", 0, 0, 0.6975], ["Cl", "9b", 0.0369, 0.6931, 0.2701], ["Cl", "9b", 0.0441, 0.3571, 0.7733]], "relaxed_in": "r²SCAN+U (U = 1 eV on Pu)", "starting_structure": "a calculated one from the Alexandria database"}, "values": {"curie_temperature_K": null}, "ground_state": {"method": "r²SCAN+U", "program": "dft", "energy_above_hull_meV_per_atom": 30, "magnetic_order": "ferromagnetic", "kind_of_order_is_decided_in_this_method": false}, "notes_on_the_results": {"notes": ["The fit is too poor for any of the figures below to be given as a value. Such a misfit comes from couplings of more than two spins, from orbitals that are filled differently in different orders, or from longer couplings than could be fitted.", "They are fitted to E = −Σ J e·e over pairs of unit vectors, so a positive J favours parallel spins. There are 2 couplings, out to 7.3 Å, which take in those of longer bonds. Of the couplings, 1 is too small to tell from none, and taken as none. The fit misses the energies by 0.02 meV per spin, where those energies span 0.06 meV per spin. The spins are Pu 5.0 μB, by the orders' net moments. Spin–orbit coupling is left out, and the functional describes the f moments of Pu badly, so what follows may be far from the truth.", "No coupling reaches 0.01 meV, so its spins are as good as free, and there are no values.", "The remaining notes are on the crystal's structure and ground state.", "The ground state's moments on plutonium are the spins alone, without the orbital moments that spin–orbit coupling brings. The real moments on plutonium, and their order, may be quite different, or they may vanish.", "The magnetic order is undecided, since the lowest states are too close to rank with confidence.", "An order of the f orbitals strains the crystal by up to 0.2% and shifts atoms by up to 0.02 Å, which is averaged out in the structure that is given."]}, "run_times": {"this_property": ["r²SCAN+U single point, 8 runs (spin-polarised): from 34 s (20 atoms, 18 k-points) to 1.8 min (40 atoms, 12 k-points) on 16 vCPUs (Intel Xeon), summing to 9.4 min.", "r²SCAN+U single point, 2 runs (20 atoms, 25 k-points, spin-polarised): 2.0 to 3.2 min each on 4 vCPUs (Intel Xeon).", "Together these used 2.8 vCPU-hours."]}}